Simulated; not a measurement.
{"formula": "Ba7In2Se6F8", "space_group": "C2/m", "property": "lattice thermal conductivity", "of": {"temperature_K": 300}, "method": {"name": "harmonic phonons by finite displacements in r²SCAN", "program": "Our DFT code for the forces and phonopy 4.13 for the interpolation, with our own scripts for the force constants and sums", "known_error": "In our tests of r²SCAN, 11 of 136 crystals with a measured structure had an imaginary mode, and in 7 crystals whose lowest mode was at 20i to 73i cm⁻¹, VASP's lay within 9 cm⁻¹ of it."}, "notes": ["Wavevectors q are in the reciprocal axes of the conventional cell.", "The remaining notes are on the crystal's structure and ground state.", "The gap in r²SCAN is typically 20 to 30% too narrow, by our tests."], "values": {"conductivity_W_per_m_K": null}, "structure": {"cell": {"a": 24.162, "b": 4.412, "c": 10.941, "beta": 106.85}, "sites": [["Ba", "2a", 0, 0, 0], ["Ba", "4i", 0.1721, 0, 0.24], ["Ba", "4i", 0.3654, 0, 0.0988], ["Ba", "4i", 0.4578, 0, 0.6457], ["In", "4i", 0.1716, 0, 0.624], ["Se", "4i", 0.0674, 0, 0.6336], ["Se", "4i", 0.2383, 0, 0.8496], ["Se", "4i", 0.3113, 0, 0.4994], ["F", "4i", 0.064, 0, 0.2604], ["F", "4i", 0.113, 0, 0.9968], ["F", "4i", 0.3835, 0, 0.836], ["F", "4i", 0.4766, 0, 0.1203]], "relaxed_in": "r²SCAN", "starting_structure": "a measured one from the Crystallography Open Database"}, "ground_state": {"method": "r²SCAN", "program": "our DFT code", "energy_above_hull_meV_per_atom": 0, "magnetic_order": "none"}, "notes_on_the_results": {"notes": ["No conductivity was calculated, since the Boltzmann equation needs every phonon to be real.", "There are imaginary modes at 2 of the 6 wavevectors that were calculated. The lowest calculated mode is 38i cm⁻¹ at q = (1/2, 1/2, 1/2). It has 61% of its kinetic energy on Ba and 35% on F. F moves furthest. So the crystal would distort at 0 K, unless zero-point motion prevents it. Heat can make such a structure stable, which harmonic phonons can't show."]}, "run_times": {"this_property": ["Our DFT code, r²SCAN single point, 193 runs: from 21 s (23 atoms, 80 k-points) to 1.9 min (46 atoms, 40 k-points) on 16 vCPUs, summing to 3.2 h.", "Our DFT code, r²SCAN DFPT permittivity and Born charges with their ground state (23 atoms, 36 k-points, further k-points of its own for the field's response): 2.9 min on 16 vCPUs (AMD EPYC).", "phonopy, phonon spectrum and thermal properties from given force constants (23 atoms): 8 s on 4 vCPUs (AMD EPYC).", "phonopy, phonon density of states from given force constants (23 atoms): 4 s on 4 vCPUs (AMD EPYC).", "Together these used 52 vCPU-hours."]}}